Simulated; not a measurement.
{"formula": "GaAl3N4", "space_group": "Pm", "property": "core-level shift in X-ray photoemission", "of": {"line": "Al 2p", "reference": "aluminium, in space group 225"}, "method": {"name": "r²SCAN without spin–orbit coupling, with a core electron taken out of one atom in a supercell of 64 atoms, and the valence electrons relaxed (ΔSCF). Our own script subtracts the reference crystal's result", "program": "VASP 6.6.1, with our DFT code and pydefect 0.10.1 for a charged supercell's images", "known_error": "In our tests on 31 lines of mostly covalent crystals with a gap and no oxygen or halogen, it missed the measured shifts by 0.3 eV on average, usually too high, and by about 0.9 in diamond, AlN and ZnS, while in ionic oxides most shifts were about 1 eV too high."}, "notes": ["The hole leaves the supercell charged. The screening part includes a correction of +0.53 eV for its periodic images, with the electrons' permittivity of 4.4 to 4.6 that our DFT code gives in r²SCAN.", "Counted from the valence band's top, as the known error's measurements of such crystals are too, a shift tells as much of that top as of the atom's charge. Counted from the Fermi level, as most spectra are, the line would lie higher by up to that top's real distance from the conduction band. The top is r²SCAN's, whose error differs between kinds of state, so a small shift between two crystals with unlike tops may be the functional's.", "The sites of Al are numbered as the structure lists them, and a value without a site is the mean over its atoms.", "A positive shift is a higher binding energy than the reference's. The initial-state part is from the level's depth in the ground state, and the screening part is positive where the hole is screened less well than in the reference. Satellites, vibrations and surfaces are left out.", "The level's depth is from the crystal's own cell, and the screening part from two runs of the supercell with the same settings, with the hole and without. There the hole's atom is a species of its own, and the others may have softer PAW files.", "The reference was calculated at its measured structure.", "The remaining notes are on the crystal's structure and ground state.", "The gap in r²SCAN is typically 20 to 30% too narrow, by our tests."], "values": {"binding_energy_from_the_valence_band_top_eV": 71.44, "binding_energy_shift_eV": -1.26, "initial_state_part_eV": -3.08, "screening_part_eV": 1.82, "binding_energy_from_the_valence_band_top_by_site_eV": {"Al1": 71.51, "Al2": 71.44, "Al3": 71.38}, "binding_energy_shift_by_site_eV": {"Al1": -1.19, "Al2": -1.26, "Al3": -1.33}, "initial_state_part_by_site_eV": {"Al1": -3.02, "Al2": -3.07, "Al3": -3.15}, "screening_part_by_site_eV": {"Al1": 1.83, "Al2": 1.82, "Al3": 1.82}, "counted_from": "the valence band's top", "reference_counted_from": "the Fermi level"}, "structure": {"cell": {"a": 5.038, "b": 3.125, "c": 5.411, "beta": 90.04}, "sites": [["Ga", "1a", 0, 0, 0], ["Al", "1a", 0.4985, 0, 0.3346], ["Al", "1b", 0.4988, 0.5, 0.8313], ["Al", "1b", 0.9992, 0.5, 0.4989], ["N", "1a", 0.3888, 0, 0.9999], ["N", "1a", 0.8761, 0, 0.3403], ["N", "1b", 0.3768, 0.5, 0.4991], ["N", "1b", 0.8741, 0.5, 0.8255]], "relaxed_in": "r²SCAN", "starting_structure": "a calculated one from the Materials Project"}, "ground_state": {"method": "r²SCAN", "program": "our DFT code", "energy_above_hull_meV_per_atom": 4, "magnetic_order": "none"}, "run_times": {"this_property": ["Our DFT code, r²SCAN DFPT permittivity and Born charges with their ground state (8 atoms, 108 k-points, 108-point k-mesh for the density and further k-points of its own for the field's response): 5 s on 16 vCPUs (AMD EPYC).", "pydefect, image-charge correction: 2 s on 4 vCPUs (AMD EPYC).", "Its runs, timed or not, include those on its reference."]}}